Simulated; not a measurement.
{"formula": "Sb2S3", "space_group": "Pnma", "property": "point defect", "of": {"defect": "Sb vacancy", "site": ["Sb", "4c", 0.029, 0.25, 0.1734]}, "method": {"name": "HSE06 supercell at one k-point, with the atoms relaxed from where r²SCAN+rVV10 left them after a search in PBEsol, and corrected for its size, with r²SCAN+rVV10's changes of energy in a larger supercell of 120 atoms", "program": "VASP 6.6.1, with our DFT code for the band gap and the permittivities, and pydefect 0.10.1 for the correction", "known_error": "This sort of defect wasn't checked systematically, but donors' levels deeper than 0.1 eV were 0.3 eV from measured ones on average, and anion vacancies' 0.5 eV; those tests had no larger supercell and no relaxation in the hybrid."}, "notes": ["The remaining notes are on the crystal's structure and ground state.", "The gap in r²SCAN+rVV10 is typically 20 to 30% too narrow, by our tests."], "caution": "Some of these results are doubtful; see the notes after them.", "structure": {"cell": {"a": 11.472, "b": 3.841, "c": 11.215}, "sites": [["Sb", "4c", 0.029, 0.25, 0.1734], ["Sb", "4c", 0.3525, 0.25, 0.9652], ["S", "4c", 0.0496, 0.25, 0.6224], ["S", "4c", 0.2048, 0.25, 0.3092], ["S", "4c", 0.376, 0.25, 0.5607]], "relaxed_in": "r²SCAN+rVV10", "starting_structure": "a measured one from the Crystallography Open Database"}, "values": {"host_band_gap_eV": 1.83, "stable_charges": [3, 1, -3], "further_charges_may_be_stable": true, "transition_levels": [{"charges": "+3/+1", "above_valence_band_eV": 0.18, "below_conduction_band_eV": 1.65}, {"charges": "+1/-3", "above_valence_band_eV": 0.89, "below_conduction_band_eV": 0.95}]}, "ground_state": {"method": "r²SCAN+rVV10", "program": "our DFT code", "energy_above_hull_meV_per_atom": 0, "magnetic_order": "none"}, "notes_on_the_results": {"notes": ["Charges from +3 to −3 were calculated, in a supercell of 60 atoms whose images lie 11.2 Å apart. There, at one mean-value k-point, away from Γ, VASP relaxed 73 defect structures with PBEsol, and then, with r²SCAN+rVV10, the best at each charge that the defect held. A relaxation stops, often at its first step in the second functional, once it is predicted to gain under 4 meV more in the first or 8 meV in the second, and that gain is counted. One that runs out of steps may have up to 50 meV left. The size correction (after Kumagai and Oba) uses a static permittivity of 11 to 124 by axis. Each of two sites of Sb had its own search through the charges. The numbers here are for the site Sb1, on which the defect costs least in r²SCAN+rVV10, to within 0.1 eV, in mid-gap.", "VASP then relaxed the perfect cell and seven of the defect's structures in HSE06, on the same lattice but without dispersion forces. The perfect cell's atoms moved by up to 0.04 Å, which gained 0.26 eV, and the defect's structures were given the same moves beforehand. The valence-band top is the perfect cell's highest level, moved by r²SCAN's step from its k-point to the true top. The gap of 1.83 eV is HSE06's by our DFT code on r²SCAN's structure, plus the 0.01 eV by which relaxing widened it at the cell's k-point. These values leave out spin–orbit coupling, which narrows the ground state's gap by 0.05 eV.", "With r²SCAN+rVV10, VASP also relaxed the states that are stable or nearly so in a larger supercell, of 120 atoms whose images lie 16.0 Å apart, and corrected them likewise. That changed their energies by −0.05 eV at +3, +0.01 eV at +2, +0.03 eV at +1, −0.04 eV at 0, −0.05 eV at −1, −0.02 eV at −2 and +0.02 eV at −3. HSE06 wasn't run in that cell, and its energies at those charges are given the same changes.", "As the Fermi level rises through the gap, the defect's charge goes from +3 to +1, then −3. (+3/+1) lies 0.18 eV above the valence-band top and 1.65 eV below the conduction-band bottom. It takes more than one electron at once, but there the charge +2 lies 0.00 eV higher, so near that a negative U isn't shown. (+1/−3) lies 0.89 eV above the valence-band top and 0.95 eV below the conduction-band bottom. It takes more than one electron at once (negative U), and there the charge 0 lies 0.67 eV higher, −1 lies 0.29 eV higher and −2 lies 0.72 eV higher.", "Counting from the valence-band top, the study from r²SCAN+rVV10's energies, in HSE06's gap of 1.82 eV on r²SCAN's structure, has (+3/+2) at 0.15 eV; (+2/+1) at 0.27 eV; (+1/−3) at 0.73 eV.", "At a charge of −3, its 3 nearest S (at first 2.49 to 2.52 Å away) move by up to 0.5 Å outwards and 0.1 Å inwards. At a charge of +1, one S atom nearby moves 2.4 Å, into the empty site, and then has 2 S at 2.05 Å. At a charge of +3, one S atom nearby moves 3.3 Å, into the empty site, and then has 3 S at 1.97 to 2.27 Å.", "At a charge of −1 it can rearrange, but the best such structure that was found misses being stable by 0.29 eV where it comes nearest: its 3 nearest S (at first 2.49 to 2.52 Å away) move by up to 0.3 Å outwards and 0.5 Å inwards, and two S have formed a bond of 2.07 Å.", "The defect's own relaxation in HSE06 gained 0.10 eV at +3, 0.06 eV at +2, 0.07 eV at +1, 0.07 eV at 0, 0.11 eV at −1, 0.04 eV at −2 and 0.03 eV at −3.", "The following capture's numbers are only for information, and aren't settled, since one of its two states isn't counted as stable. At a charge of +3 the defect can capture an electron from the conduction-band bottom, which frees 1.65 eV. The atoms then rearrange, by 24.6 amu^½ Å in mass-weighted distance, and give 1.49 eV to phonons, so the emission peaks at 0.16 eV. Of that relaxation, 0.16 eV is the correction for the cell's size, mostly for the ions' polarisation beyond it. The motion and its forces are only those within the cell. An atom moves by 1.5 Å or more, so that distance is too long if a like site lies nearer. By the forces that set off that motion, the phonons' mean energy is 19 meV, and so the Huang–Rhys factor is 77. That makes the band 0.40 eV wide at half its height in the cold, and 0.67 eV at 300 K. The two states' parabolas cross 0.00 eV up, which is the classical barrier to capture without light. Any error in HSE06's gap passes into these energies. This capture is at the level (+3/+2), 0.18 eV above the valence-band top and 1.65 eV below the conduction-band bottom. That isn't among the levels above, since the state at a charge of +2 misses being stable by 0.00 eV where it comes nearest. In that state, with one unpaired electron and 50% of the atoms' spin on two S, one S atom nearby moves 2.6 Å, into the empty site, and then has 2 S at 1.99 to 2.02 Å.", "At a charge of +3 at least one starting structure didn't settle, or rearranged the whole cell, and is left out. At a charge of −1 or above, the vacancy's holes can bond the anions around it in many ways. So further starting structures brought those anions together, or moved one towards the empty site. The most promising new structures, if any, were also relaxed in r²SCAN+rVV10, and count where it finds them clearly lower. A still lower one isn't ruled out. That near the valence-band top, and at so high a charge, (+3/+1) may not lie in the gap at all, given the error of the correction for the cell's size.", "The levels on the other site are only for information, and are from r²SCAN+rVV10's energies in the first supercell, counted from HSE06's valence-band top. On Sb2 it costs 0.24 eV more in mid-gap, and has (+1/−3) unsettled at 0.76 eV. So a lower state on another site may have been missed.", "At a charge of +3 it has in effect become S on Sb's site beside a vacancy of S. No barrier to that change was calculated, so a plain vacancy may persist, with other levels. Only the nearest neighbours are listed, so longer bonds may be left out. An element's sites are numbered in the order in which the structure lists them.", "The remaining notes are on the crystal's structure and ground state.", "Only estimates put some other structures of this formula higher, so one may still be lower. They rest partly on a stored DFT result in ABINIT's r²SCAN, shifted by a fit to the scale of our DFT code's r²SCAN+rVV10, and partly on a structure that a learned potential relaxed, and DFT didn't."]}, "run_times": {"this_property": ["Our DFT code, r²SCAN single point, 2 runs (20 atoms): 10 s (20 k-points) and 14 s (90 k-points) on 4 vCPUs.", "Our DFT code, r²SCAN single point with band energies, 6 runs (20 atoms): from 13 s (48 k-points, bands at 4 k-points) to 35 s (20 k-points, bands at 16 k-points) on 4 vCPUs, summing to 2.1 min.", "Our DFT code, HSE06 single point with band energies (20 atoms, 32 k-points, bands at 2 k-points): 1.9 min on 32 vCPUs (AMD EPYC).", "Our DFT code, r²SCAN DFPT Γ-point phonons, permittivity and Born charges with their ground state (20 atoms, 32 k-points, further k-points of its own for the field's response): 2.3 min on 16 vCPUs (AMD EPYC).", "Our DFT code, r²SCAN DFPT Γ-point phonons with their ground state (20 atoms, 126 k-points): 2.0 min on 16 vCPUs (AMD EPYC).", "pydefect, finite-size charge corrections, 105 runs: 1 to 10 s each on 4 vCPUs, summing to 4.9 min.", "Its runs, timed or not, include those on the perfect crystal, and the semilocal search for the defect's structures."]}}